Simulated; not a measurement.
{"formula": "Ca2Fe2Ge2C", "space_group": "C2/m", "property": "band gap", "method": {"name": "HSE06, without phonons or spin–orbit coupling", "program": "dft", "known_error": "In our tests on 44 magnetic insulators of 3d metals, HSE06 missed the measured gap, mostly an edge of absorption, by 0.7 eV on average, and was usually too wide."}, "notes": ["HSE06's band edges were sought on its k-mesh, at points where the ground state's bands lie at or near their edges, and where its own levels pointed to a narrower gap. So a place that symmetry doesn't fix is usually taken from those bands, and is only rough.", "HSE06 can open a false gap in a magnetic chalcogenide, pnictide or intermetallic compound of V, Cr, Fe, Co or Ni that is really a metal, or make a real gap far too wide: in one of our tests three times the measured one.", "Coordinates of k are in the reciprocal axes of the conventional cell.", "The remaining notes are on the crystal's structure and ground state.", "r²SCAN puts the magnetic metals Cr, Fe and Co too low in energy beside many of their compounds, so one that has been made can seem unstable, most of all where that element is among its competing phases.", "r²SCAN can give a metal moments that are too large, or that the real one lacks, and can choose the wrong order."], "values": {"band_gap_eV": 0.15, "gap_type": "indirect", "valence_top_at": "near k = (1, 0.09, 0)", "conduction_bottom_at": "near k = (0, 0.33, 0)", "least_direct_gap_eV": 0.61, "least_direct_gap_at": "Γ"}, "structure": {"cell": {"a": 10.911, "b": 4.056, "c": 7.076, "beta": 129.92}, "sites": [["Ca", "4i", 0.4361, 0, 0.7075], ["Fe", "4i", 0.1942, 0, 0.0863], ["Ge", "4i", 0.1562, 0, 0.7098], ["C", "2a", 0, 0, 0]], "relaxed_in": "r²SCAN", "starting_structure": "a calculated one, made by putting other elements into a structure from the Materials Project or the Crystallography Open Database and relaxing it with the learned potential PET-OMat"}, "ground_state": {"method": "r²SCAN", "program": "dft", "energy_above_hull_meV_per_atom": 103, "band_gap_eV": 0.0, "magnetic_order": "antiferromagnetic"}, "run_times": {"this_property": ["HSE06 single point with band energies, 2 runs (7 atoms, 144 k-points, spin-polarised): 46 s (bands at 5 k-points) and 50 s (bands at 8 k-points) on 16 vCPUs (AMD EPYC).", "HSE06 single point (7 atoms, 144 k-points, spin-polarised): 46 s on 16 vCPUs (AMD EPYC).", "Together these used 38 vCPU-minutes."]}}